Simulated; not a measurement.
{"property": "core-level binding energies and their shifts (XPS)", "surface": "hydroxylated α-Al₂O₃(0001), with 15.3 bridging OH per nm²", "species": "Ti(OiPr)4 (tetraisopropoxotitanium), adsorbed whole. Its Ti is bonded to 1 O of the surface. It accepts 5 hydrogen bonds.", "structure_from": "r²SCAN+rVV10 in our DFT code relaxed it, after a search with a learned potential. It's the lowest structure found in which the adsorbate stays whole, and its reactions, which may lead lower, weren't searched for. In that functional it lies at -1.68 eV from the clean slab and the free adsorbate.", "series": ["Core levels after adsorption of compounds of Ti on hydroxylated α-Al₂O₃(0001), with 15.3 bridging OH per nm², changing the ligands", "Core levels after adsorption of the compounds M(OiPr)4 on hydroxylated α-Al₂O₃(0001), with 15.3 bridging OH per nm², changing the central atom M", "Core levels after adsorption of Ti(OiPr)4 on hydroxylated crystalline oxides, changing the oxide", "Core levels after adsorption of Ti(OiPr)4 on the metals, nitrides and oxides that meet in selective deposition, changing the surface", "Core levels after adsorption of Ti(OiPr)4 on α-Al₂O₃(0001), changing how the surface is ended"], "slab": "The slab was cut from the bulk crystal, with 4 Al–O₃–Al layers, of which the lowest is held. Each outer Al was replaced by three H. Its back is bare and relaxed. Here its cell has 49 Al, 88 O, 49 H, Ti and 12 C in all, on 1.37 nm², which makes 0.73 of the added species per nm².", "definition": "A binding energy is the energy that takes one electron out of that atom's core shell, with the other electrons relaxed and the nuclei held, as in the main line of an X-ray photoelectron spectrum (XPS). It counts from the clean face's vacuum level, with the substrate's own lines held where they are on the clean face, as spectra are aligned in practice. A measured spectrum counts from the sample's Fermi level, and so lies several eV lower, so it's the distances between the lines here, the substrate's included, that compare with one. A shift is this line less the other, so that a positive one is a higher binding energy. Its initial-state part is the change in the depth of the shell's Kohn–Sham level without a hole, and its final-state part is the rest, which is negative where the hole is better screened. Satellites, multiplets and vibrations are left out.", "method": "Plane-wave PAW DFT in VASP 6.6.1, in r²SCAN, HSE06 and PBEsol, all on that one structure, with a cutoff of 450 eV, real-space projectors, Gaussian smearing of 0.05 eV, the Γ point, and the Coulomb kernel cut off across the vacuum. The PAW files are Al_GW, O, H, Ti_sv and C. Each energy is the difference of two self-consistent total energies, with and without the hole (ΔSCF). The hole is spherical and has no spin, and the rest of the core is frozen. The runs have no spin. The electron leaves the slab. Our own classical correction turns the thin slab, with a hole in every cell, into a thick solid with one hole. It treats the hole as a charge in a layered dielectric (after Komsa and Pasquarello, Phys. Rev. Lett. 110, 095505, 2013), whose permittivity is the slab's own answer to a field in r²SCAN. With a hole the bands' fillings are held, with few or no empty bands, so VASP's warnings of too few bands and of their order are expected. The energy is minimised until a step gains under 3 meV, or for at most 16 steps (twice, if those still gain over 30), in PBEsol from the ground state's orbitals, and then in each other functional from the last one's. That aims at the state which grows out of the ground state, though where the hole pulls an empty level down, electrons can drift into it. Charges are Bader's, from critic2, and count the hole's own. They're only a rough guide to a shift, since a hole makes its atom's basin swell, and the border between two atoms of one element moves easily. So a species' gain of Bader electrons overstates what the hole draws from the slab, most of all where its atom is bonded to the surface. A bond here is a distance within about 0.4 Å of the sum of two covalent radii.", "scale": "The calculation gives only differences, so each functional is made to match one measured line of each element, which no shift depends on: Ti 2p3/2 at 453.8 eV from the Fermi level in titanium (as given by the X-Ray Data Booklet), with HSE06 made to match r²SCAN on TiCl4 gas instead; O 1s at 539.9 eV in H2O gas (as given by Ozaki et al., 2016); C 1s at 290.84 eV in CH4 gas (as given by Wang and Chong, 2025); Al 2p3/2 at 72.7 eV from the Fermi level in aluminium (as given by Preobrajenski et al., 2021), with HSE06 made to match r²SCAN on AlCl3 gas instead. ", "known_errors": "Our lab check was on OH, water and small molecules on oxides, half of them on TiO₂. r²SCAN missed 14 measured shifts between two lines of one element in one sample by 0.30 eV on average, or 11% of their mean size (HSE06 by 0.31 eV and PBEsol by 0.29 eV), and by 1.1 at most, and had the right sign in 14 of the 14 of 0.2 eV or more. It missed 4 distances between lines of unlike elements by 0.34 eV on average, or 0.16% (HSE06 by 0.26 eV and PBEsol by 0.53 eV), and by 0.5 at most. That met our own marks. It had no case like this one, with such a species on this sort of substrate, so these values' errors may be larger. A transition metal's own line in a compound is less sure: r²SCAN missed 6 measured shifts of Ti, Cr, Fe and Co between gases by 0.45 eV on average, or 18% (HSE06 by 0.30 eV). The scale of Ti and Al is set in a metallic crystal, and carries over to other materials less well. On such scales r²SCAN's binding energies of gases were off from measurements by -0.1 to +0.1 eV for Sn, -1.2 to -0.3 eV for Ti, -1.1 to -0.3 eV for Cr, +0.3 to +0.4 eV for Fe and +0.2 to +0.9 eV for Co (at most 0.3%), and no other element was tested. A distance between such a line and another element's has that error too, and shifts between like compounds should be surer. On the molecules by which we chose the PAW files, r²SCAN's shifts differed on average from those of all-electron PySCF, whose whole core relaxes, by 0.09 eV for Ti (3%; 3 molecules; 0.10 eV in the final-state part alone), 0.03 eV for O (2%; 8 molecules; 0.05 eV in the final-state part alone), 0.05 eV for C (1%; 10 molecules; 0.03 eV in the final-state part alone) and 0.15 eV for Al (6%; 6 molecules; 0.09 eV in the final-state part alone). In tests on a few insulators and semiconductors, a line moved by 0.03 eV on average and 0.16 at most with the holes twice as far apart, at the same coverage (21 holes, in PBEsol); by 0.03 eV on average and 0.10 at most with a thicker slab (9 holes, in PBEsol); by 0.01 eV on average and 0.08 at most with a finer k-mesh (15 holes, in PBEsol); by 0.03 eV on average and 0.13 at most with a cutoff of 600 eV and exact projectors (9 holes, in r²SCAN). Between our thin slabs of one compound, the distance of the substrate's own lines from each other varies by up to about 0.4 eV (0.7 in SrTiO₃). No shift of a surface species from a free molecule was checked against measurements, and such a one also has the error of the face's vacuum level. The lines are for this coverage, and include the field of the species in the other cells. In three PBEsol tests outside metals, a quarter of the coverage moved a line by 0.14 to 0.37 eV, or 14 to 27% of the species' change to the vacuum level. A line also depends on its structure: bonds 0.02 Å shorter moved one molecule's Hf 4f by 0.22 eV.", "substrate": {"about": "Its own lines are of a hole on one atom near the clean slab's middle, which is only 4 Å under its outermost atoms, moved by their initial-state shifts to the mean of that element's atoms there.", "binding_energy_eV": {"Al 2p3/2": {"r²SCAN": 77.52, "HSE06": 77.42, "PBEsol": 77.28}, "O 1s": {"r²SCAN": 534.24, "HSE06": 534.16, "PBEsol": 534.34}}, "standard_deviation_of_those_atoms'_levels_in_r²SCAN_eV": {"Al": 0.13, "O": 0.04}, "electronic_permittivity_in_the_slab's_middle_in_r²SCAN": 3.1, "change_of_the_vacuum_level_from_the_clean_face's_in_r²SCAN_eV": -0.35}, "lines": [{"line": "Ti 2p3/2", "atom": "Ti1", "which_is": "Ti in Ti(OiPr)4, bonded to 4 O, and to O of the surface", "atoms_like_it_with_itself": 1, "bond_lengths_ang": {"O": [1.79, 1.83, 1.85, 1.85], "surface O": [2.46]}, "height_over_the_clean_face's_outermost_heavy_atom_ang": 2.6, "rerun": "So r²SCAN and HSE06 were run again from r²SCAN's own ground state, which stops sooner, with less of that transfer, and those are the values here. Where a transfer is real, the first value may be the better one. PBEsol's correction for the images takes the new dipole too. At first r²SCAN gave 461.85 eV.", "doubt": "Its energy was slow to settle, probably as electrons drifted into a level that the hole pulls down. So every functional's value may include some or all of that transfer, and a measured line may be split, or lie higher. ", "binding_energy_eV": {"r²SCAN": 462.02, "HSE06": 462.24, "PBEsol": 461.65}, "shifts": [{"from": "free Ti(OiPr)4's Ti bonded to 4 O", "eV": {"r²SCAN": -0.28, "HSE06": -0.23, "PBEsol": -0.33}, "initial-state_part_in_r²SCAN_eV": 0.68, "final-state_part_in_r²SCAN_eV": -0.96}], "in_r²SCAN": {"bader_charge_without_and_with_the_hole_e": [2.27, 2.03], "species'_gain_of_bader_electrons_with_the_hole": 0.21, "correction_for_the_hole's_images_already_included_eV": 2.66}}, {"line": "O 1s", "atom": "O2", "which_is": "O in Ti(OiPr)4, bonded to C and Ti", "atoms_like_it_with_itself": 4, "bond_lengths_ang": {"C": [1.43], "Ti": [1.85]}, "hydrogen_bonds": ["accepted from O, 2.10 Å from the H", "accepted from O, 2.10 Å from the H"], "height_over_the_clean_face's_outermost_heavy_atom_ang": 2.4, "binding_energy_eV": {"r²SCAN": 535.61, "HSE06": 535.6, "PBEsol": 535.72}, "shifts": [{"from": "the substrate's own line", "eV": {"r²SCAN": 1.37, "HSE06": 1.44, "PBEsol": 1.38}, "initial-state_part_in_r²SCAN_eV": 1.76, "final-state_part_in_r²SCAN_eV": -0.39}, {"from": "free Ti(OiPr)4's O bonded to C and Ti", "eV": {"r²SCAN": -0.71, "HSE06": -0.73, "PBEsol": -0.71}, "initial-state_part_in_r²SCAN_eV": 0.13, "final-state_part_in_r²SCAN_eV": -0.84}], "in_r²SCAN": {"bader_charge_without_and_with_the_hole_e": [-1.17, -0.71], "species'_gain_of_bader_electrons_with_the_hole": 0.11, "range_of_the_like_atoms'_initial-state_shifts_from_this_one_eV": [-0.02, 0.41], "correction_for_the_hole's_images_already_included_eV": 2.64}}, {"line": "C 1s", "atom": "C3", "which_is": "C in Ti(OiPr)4, bonded to H, O and 2 C", "atoms_like_it_with_itself": 3, "bond_lengths_ang": {"H": [1.1], "O": [1.43], "C": [1.52, 1.52]}, "height_over_the_clean_face's_outermost_heavy_atom_ang": 2.9, "binding_energy_eV": {"r²SCAN": 290.89, "HSE06": 290.95, "PBEsol": 290.9}, "shifts": [{"from": "free Ti(OiPr)4's C bonded to H, O and 2 C", "eV": {"r²SCAN": -0.86, "HSE06": -0.88, "PBEsol": -0.88}, "initial-state_part_in_r²SCAN_eV": -0.05, "final-state_part_in_r²SCAN_eV": -0.81}], "in_r²SCAN": {"bader_charge_without_and_with_the_hole_e": [0.53, -0.56], "species'_gain_of_bader_electrons_with_the_hole": 0.09, "range_of_the_like_atoms'_initial-state_shifts_from_this_one_eV": [-0.09, 0.01], "correction_for_the_hole's_images_already_included_eV": 2.65}}, {"line": "C 1s", "atom": "C4", "which_is": "C in Ti(OiPr)4, bonded to H, O and 2 C", "atoms_like_it_with_itself": 1, "bond_lengths_ang": {"H": [1.1], "O": [1.41], "C": [1.52, 1.52]}, "height_over_the_clean_face's_outermost_heavy_atom_ang": 5.8, "binding_energy_eV": {"r²SCAN": 291.58, "HSE06": 291.64, "PBEsol": 291.62}, "shifts": [{"from": "free Ti(OiPr)4's C bonded to H, O and 2 C", "eV": {"r²SCAN": -0.17, "HSE06": -0.19, "PBEsol": -0.17}, "initial-state_part_in_r²SCAN_eV": 0.53, "final-state_part_in_r²SCAN_eV": -0.7}], "in_r²SCAN": {"bader_charge_without_and_with_the_hole_e": [0.56, -0.52], "species'_gain_of_bader_electrons_with_the_hole": 0.11, "correction_for_the_hole's_images_already_included_eV": 2.9}}, {"line": "C 1s", "atom": "C5", "which_is": "C in Ti(OiPr)4, bonded to 3 H and C", "atoms_like_it_with_itself": 8, "bond_lengths_ang": {"H": [1.09, 1.09, 1.09], "C": [1.52]}, "height_over_the_clean_face's_outermost_heavy_atom_ang": 3.2, "binding_energy_eV": {"r²SCAN": 289.41, "HSE06": 289.43, "PBEsol": 289.4}, "shifts": [{"from": "free Ti(OiPr)4's C bonded to 3 H and C", "eV": {"r²SCAN": -0.74, "HSE06": -0.74, "PBEsol": -0.76}, "initial-state_part_in_r²SCAN_eV": 0.05, "final-state_part_in_r²SCAN_eV": -0.79}], "in_r²SCAN": {"bader_charge_without_and_with_the_hole_e": [0.03, -1.09], "species'_gain_of_bader_electrons_with_the_hole": 0.08, "range_of_the_like_atoms'_initial-state_shifts_from_this_one_eV": [-0.16, 0.37], "correction_for_the_hole's_images_already_included_eV": 2.67}}, {"line": "O 1s", "atom": "O6", "which_is": "surface O bonded to H and 2 Al, and to Ti of the species", "atoms_like_it_with_itself": 1, "bond_lengths_ang": {"H": [0.98], "Al": [1.86, 2.1], "species Ti": [2.46]}, "hydrogen_bonds": ["donated to O, 2.00 Å from the H", "donated to O, 2.28 Å from the H"], "height_over_the_clean_face's_outermost_heavy_atom_ang": 0.1, "binding_energy_eV": {"r²SCAN": 535.61, "HSE06": 535.56, "PBEsol": 535.57}, "shifts": [{"from": "the substrate's own line", "eV": {"r²SCAN": 1.37, "HSE06": 1.41, "PBEsol": 1.23}, "initial-state_part_in_r²SCAN_eV": 1.07, "final-state_part_in_r²SCAN_eV": 0.3}], "in_r²SCAN": {"bader_charge_without_and_with_the_hole_e": [-1.49, -0.94], "correction_for_the_hole's_images_already_included_eV": 2.44}}], "agreement_of_the_functionals": {"shifts_whose_sign_they_agree_on": 7, "shifts_whose_sign_they_disagree_on": 0, "their_mean_span": "0.06 eV, or 8% of the shifts' mean size"}, "clean_face's_top_atoms'_binding_energies_in_r²SCAN_eV": ["O bonded to H and 2 Al, 0.0 Å deep: 535.89", "O bonded to 4 Al, 2.2 Å deep: 534.48"], "structure": {"about": "In Å, with z along the outward normal. The atoms with lines are numbered, and the rest of the species and the slab's nearest atoms follow.", "cell_ang": [[12.576, 0.0, 0.0], [-6.288, 10.891, 0.0], [0.0, 0.0, 25.0]], "atoms": ["Ti1 0.00 0.00 0.00", "O2 0.55 -1.76 -0.19", "C3 -3.06 0.59 0.30", "C4 -0.11 0.08 3.19", "C5 -3.53 -0.81 0.65", "O6 -0.01 0.00 -2.46", "C 1.90 2.92 1.32", "C 2.38 1.91 0.29", "C 3.32 0.86 0.86", "O 1.25 1.30 -0.32", "H 1.25 3.65 0.85", "H 1.33 2.42 2.11", "H 2.75 3.44 1.78", "H 2.91 2.45 -0.51", "H 2.80 0.22 1.57", "H 3.73 0.22 0.07", "H 4.16 1.34 1.36", "C -1.07 -0.97 3.72", "C 1.26 -0.05 3.85", "O 0.01 -0.02 1.79", "H -1.15 -0.89 4.81", "H -2.07 -0.84 3.30", "H -0.71 -1.97 3.48", "H -0.51 1.08 3.42", "H 1.94 0.74 3.52", "H 1.15 0.02 4.94", "H 1.70 -1.02 3.61", "C 2.34 -3.21 0.52", "C 0.90 -2.76 0.76", "C -0.08 -3.92 0.65", "H 2.63 -3.95 1.26", "H 2.43 -3.65 -0.48", "H 3.03 -2.36 0.58", "H 0.83 -2.31 1.76", "H 0.06 -4.43 -0.31", "H -1.10 -3.56 0.74", "H 0.10 -4.65 1.45", "C -3.05 1.54 1.48", "O -1.76 0.52 -0.29", "H -4.07 1.68 1.85", "H -2.67 2.52 1.17", "H -2.43 1.17 2.29", "H -3.72 0.99 -0.48", "H -4.55 -0.79 1.03", "H -3.50 -1.46 -0.23", "H -2.88 -1.25 1.41", "H 0.79 0.55 -2.57", "H -2.36 -0.16 -1.80", "H 1.18 2.34 -1.86", "Al 0.34 -1.49 -3.52", "H -1.57 1.77 -1.74", "H 3.08 0.26 -1.77", "Al -1.47 0.58 -3.86", "H -0.45 -2.73 -1.75", "H 1.95 -1.79 -1.75", "H -1.60 -4.70 -1.74", "H -5.08 -1.34 -1.79", "O 3.52 3.20 -2.62", "H 4.16 -4.47 -1.79", "H 1.57 -3.95 -2.61", "O -4.54 1.65 -2.63", "O 0.84 -4.59 -2.61", "H -3.80 2.29 -2.62", "O 3.73 -4.19 -2.60", "H -2.91 -2.37 -2.62", "O -1.70 2.02 -2.66", "O -2.61 -0.40 -2.70", "O -1.03 -0.99 -4.75", "O -0.80 -2.59 -2.63", "O 1.89 -1.96 -2.70"]}, "run_times": ["the ground state of a slab in VASP, in PBEsol and then r²SCAN and then HSE06, with its answer to a field (199 atoms): 2,205 s on 16 vCPUs (AMD EPYC).", "a core hole of a slab in VASP, in PBEsol and then r²SCAN and then HSE06, 6 runs (199 atoms): 1,481 to 2,873 s each on 16 vCPUs (AMD EPYC, Intel Xeon).", "a core hole of a slab in VASP, in r²SCAN and then HSE06 (199 atoms): 2,357 s on 16 vCPUs (AMD EPYC)."]}